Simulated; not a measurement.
{"formula": "BaNi2Ge2", "space_group": "Cmcm", "property": "orbital make-up of the electronic states", "method": {"name": "r²SCAN, with Löwdin's projections of the states", "program": "our DFT code", "known_error": "In our tests on 61 crystals, our DFT code and VASP agreed within 0.05 eV on a centre and 1 point on a share nine times in ten, but another choice of orbitals often changes a share by 10 to 60% of itself, and typically moves a centre by 0.1 eV, or by 0.3 for an early metal's d and 0.7 for a metal's p."}, "notes": ["Our DFT code projects the states on free atoms' orbitals, made orthogonal by Löwdin's method, and our own script averages over energy, so counts and shares are approximate.", "A shell's centre is the mean energy of the middle 80% of its filled states, over all its element's atoms, and its marks are the means around their 10% and 90% points. Its count includes its share of the bonds, so a formally empty shell has one too.", "Energies are from the Fermi level, and states are counted down to −12 eV, or −17 for Ba 5p, Ge 4s and Ge 4p. A shell may have gaps between its marks, so its centre is a mean and needn't be a level. Weight in a distant band can pull a mark far out, and the centre too.", "Densities of states are of both spins, and are converged to about 5%, except beside narrow peaks and in dips. Those at the Fermi level are averaged over about 0.1 eV, so beside a steep edge they take in its tail.", "The rest of the states lies in shells that aren't named, such as most elements' outer s, or in no orbital, as between the atoms. Most metals' empty p shells aren't projected on, so their neighbours' counts and shares take in part of that weight.", "The empty d shell of Ba is projected on for the shares, and not for the counts.", "The d shell of Ba is wide enough to take in part of the neighbours' states, so its weight at the Fermi level can be too high.", "These states are calculated without spin–orbit coupling, which would split Ba 5p."], "values": {"filled_shells": {"Ba 5p": {"electrons_per_atom": 6.0, "centre_eV": -13.72, "lower_mark_eV": -14.0, "upper_mark_eV": -13.1}, "Ni 3d": {"electrons_per_atom": 8.9, "centre_eV": -1.98, "lower_mark_eV": -3.4, "upper_mark_eV": -0.9}, "Ge 4s": {"electrons_per_atom": 1.6, "centre_eV": -8.74, "lower_mark_eV": -10.5, "upper_mark_eV": -4.3}, "Ge 4p": {"electrons_per_atom": 3.3, "centre_eV": -2.96, "lower_mark_eV": -6.1, "upper_mark_eV": -0.7}}, "states_at_the_fermi_level_per_eV_per_atom": 0.32, "mean_states_per_eV_per_atom_in_ranges_from_the_fermi_level": {"−1.5 to 0 eV": 0.97, "−0.3 to 0 eV": 0.41, "0 to 0.3 eV": 0.34, "0 to 1.5 eV": 0.43}, "shares_at_the_fermi_level_percent": {"Ni 3d": 49, "Ge 4p": 29, "Ba 5d": 12, "Ge 4s": 4, "the rest": 5}, "states_at_the_fermi_level_per_eV_per_atom_of_its_element": {"Ba 5d": 0.19, "Ni 3d": 0.39, "Ge 4s": 0.033, "Ge 4p": 0.23}}, "structure": {"cell": {"a": 6.533, "b": 5.517, "c": 11.392}, "sites": [["Ba", "4c", 0, 0.2087, 0.25], ["Ni", "8e", 0.2033, 0, 0], ["Ge", "8f", 0, 0.306, 0.5741]], "relaxed_in": "r²SCAN", "starting_structure": "a calculated one from the Open Quantum Materials Database"}, "ground_state": {"method": "r²SCAN", "program": "our DFT code", "energy_above_hull_meV_per_atom": 0, "magnetic_order": "none"}, "notes_on_the_results": {"notes": ["Within 1.5 eV of the Fermi level the density of states, per eV and atom and averaged over about 0.1 eV, is highest (2.02) at the lower end of that range. Within 1.5 eV of the Fermi level it is lowest (0.31) at +0.05 eV.", "The remaining notes are on the crystal's structure and ground state.", "An estimate puts this formula's other structure higher. It rests on a stored DFT result in our DFT code's r²SCAN+rVV10, shifted by a fit to the scale of our DFT code's r²SCAN. Only the shift depends on a structure that a learned potential relaxed."]}, "run_times": {"this_property": ["Our DFT code, r²SCAN single point with density of states, 2 runs (10 atoms, 243 k-points, 1,536-point k-mesh for the density of states): 23 to 56 s each on 16 vCPUs.", "Of these, the runs added for the analysis of the shells (methods run: r²SCAN) used 6.1 vCPU-minutes.", "Of these, the runs added for the analysis of the Fermi level (methods run: r²SCAN) used 15 vCPU-minutes.", "A calculation may also rest on runs that weren't added for it."]}}